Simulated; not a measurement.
{"formula": "Rb3BiNp2Te6", "space_group": "C2/m", "property": "band gap", "method": {"name": "HSE06, without phonons or spin–orbit coupling", "program": "dft", "known_error": "We have no test on such magnets, and in our tests on four magnetic dioxides of actinides HSE06 missed the measured gap by 0.3 eV on average."}, "notes": ["Whether the gap is direct is judged in the zone of the magnetic cell, which is twice as large as the crystal's primitive cell and folds its bands.", "Spin–orbit coupling, which is left out, may narrow this gap.", "In our tests on 266 insulators with bismuth, it took 0.45 eV off the gap in the median, and up to 1.7.", "HSE06 with spin–orbit coupling isn't set up here for magnets.", "The remaining notes are on the crystal's structure and ground state.", "A partly filled 5f shell has several states in r²SCAN, and a calculation can end in one that is up to 0.1 eV per atom above the lowest, with another gap and another ranking of the magnetic orders.", "The ground state's moments on neptunium are the spins alone, without the orbital moments that spin–orbit coupling brings. The real moments on neptunium, and their order, may be quite different, or they may vanish.", "The ground state's band edges weren't searched for again with spin–orbit coupling, so its gap with that may be too wide. The ground state's two gaps alone don't show whether spin–orbit coupling has inverted the bands.", "r²SCAN+rVV10 can choose the wrong magnetic order, or give one to a crystal that really has none."], "caution": "The crystal's structure or ground state is in some doubt; see the notes after the results.", "values": {"band_gap_eV": 2.3, "gap_type": "indirect", "least_direct_gap_eV": 2.36, "band_gap_with_spin_orbit_eV": null}, "structure": {"cell": {"a": 7.967, "b": 13.865, "c": 8.836, "beta": 107.67}, "sites": [["Rb", "2a", 0, 0, 0], ["Rb", "4g", 0, 0.3332, 0], ["Bi", "2d", 0, 0.5, 0.5], ["Np", "4h", 0, 0.1662, 0.5], ["Te", "4i", 0.2364, 0, 0.706], ["Te", "8j", 0.2344, 0.3341, 0.7057]], "relaxed_in": "r²SCAN+rVV10", "starting_structure": "a calculated one from the Alexandria database"}, "ground_state": {"method": "r²SCAN+rVV10", "program": "dft", "energy_above_hull_meV_per_atom": 6, "band_gap_eV": 1.49, "band_gap_with_spin_orbit_eV": 0.85, "magnetic_order": "antiferromagnetic"}, "notes_on_the_results": {"notes": ["The remaining notes are on the crystal's structure and ground state.", "In its magnetic order, a distortion strains the crystal by up to 0.5% and shifts atoms by up to 0.01 Å, which is averaged out in the structure that is given."]}, "run_times": {"this_property": ["HSE06 single point with band energies, 2 runs (24 atoms, 6 k-points, bands at 9 k-points, spin-polarised): 30 to 41 min each on 32 vCPUs (Intel Xeon).", "PBEsol+U single point, with its SCF unconverged (24 atoms, 4 k-points, spin-polarised): 6.2 min on 4 vCPUs (Intel Xeon).", "PBEsol+U single point (24 atoms, 4 k-points, spin-polarised): 5.2 min on 16 vCPUs (Intel Xeon).", "PBEsol+U single point (24 atoms, 4 k-points, spin-polarised): 74 s on 4 vCPUs (Intel Xeon).", "PBEsol+U search for the lowest filling of the orbitals (24 atoms, 4 k-points, spin-polarised, light settings): 17 min on 4 vCPUs (Intel Xeon).", "Together these used 41 vCPU-hours."]}}